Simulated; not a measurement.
{"step": "SiH3Br* → SiH2Br* + H*", "face": "TiSi(210)", "about": "Part of a network of reactions for the thermal atomic layer deposition of TiSi on itself. The slab was cut from the crystal at rev-vdW-DF2's lattice (a = 6.520, b = 3.632, c = 4.994 Å), and is 8.2 Å thick, with its lowest 56% of atoms held and Si outermost. In rev-vdW-DF2 it had the lowest surface energy of 38 endings of 9 low-index faces that aren't polar, each in its smallest cell, at chemical potentials midway between those of the film's equilibria with its two neighbouring solids. In rev-vdW-DF2's tests of this slab with Cl, CO and an adatom, a finer k-mesh than the energies' moved an energy of adsorption by up to 0.005 eV (0.3%), a wider cell (where the site was the same) by 0.006 eV (0.4%), and more held layers by 0.03 eV (1.6%), where the percentages are of those energies' mean size.", "method": "Plane-wave PAW DFT in our DFT code. rev-vdW-DF2 made the structures and vibrations, from starts that learned potentials proposed, and r²SCAN+rVV10, optB88-vdW and RPBE are single points on those structures. optB88-vdW is close kin to rev-vdW-DF2, so their agreement shows little, and RPBE has no dispersion, so it binds large fragments too weakly. A star marks what is adsorbed. Each fragment is alone in its cell on a clean face, where a film that grows is crowded and rough. Energies are electronic, with no zero-point energy unless they say so. The slab is Ti32Si32, with its lowest 36 atoms held, in a cell of 0.97 nm² by 25 Å, with a dipole correction. Its k-mesh is 2×2 shifted for structures and 3×3 shifted for energies, which are extrapolated from a Gaussian smearing of 0.2 eV. Each energy had a search for lower electronic states. rev-vdW-DF2's also tested for a magnet, and the other methods have spin only where it found one. Wavenumbers are with the slab held still, so by the reduced mass the stretch of a bond to one of its atoms is too low, by up to about half where that atom is much the lighter. Reactants and products are each at their lowest found, and apart, from runs that aren't among those timed here. For a metal complex that any cycle doses, a whole silane, H2, O2, O3 and N2O, that is only among the forms in which it lands from the gas. Free molecules and solids were relaxed in rev-vdW-DF2 too, in cells and meshes of their own, and each method has one cutoff for them and the slab. Atoms count as bonded within 1.22 times the sum of their covalent radii plus 0.1 Å, and hollows of different stacking aren't told apart.", "search": "The learned potential PET-MAD began 18 scans and 40 guesses with the bonds half made, and refined the lowest, which it also tried at 24 other places. Another learned potential climbed from 32 copies of the lowest tops. DFT tried 3 of the lowest paths, and a lower one may exist. Moves between sites and conformers are taken to be faster than the step. One calculator jumped between all these structures, which is the likely cause of any warning on its trajectory's energy.", "known_errors": ["Against 15 barriers of small molecules on Ru, Rh, Ir and NiAl, derived from measurements (three are those of functionals that match molecular beams, one of them RPBE), the mean absolute error was 0.41 eV (46% of the mean size) in rev-vdW-DF2, 0.50 (55%) in r²SCAN+rVV10, 0.35 (39%) in optB88-vdW and 0.16 (18%) in RPBE. On average rev-vdW-DF2 put the 7 from the gas 0.56 eV (77%) too low, the 5 splittings on the surface 0.29 eV (31%) too low and the 3 recombinations 0.28 eV (22%) too high. In rev-vdW-DF2, 29 differences between them of over 0.2 eV (0.87 on average) were 58% off, and 86% had the right sign. So rev-vdW-DF2 missed our pass mark (0.2 eV and 25%, with differences under 50% off and 85% right in sign). RPBE met it. Trends between faces are barely tested. No measured case had a halogen, a precursor or a large ligand, or was on Mo or a silicide.", "A random 162 steps were searched again on PET-MAD alone, about three times as hard and from another seed. In rev-vdW-DF2 its top was over 0.1 eV lower (about 14% of a typical barrier) in 24, and that much higher in 11. Only 10 of the lower ones were converged saddles that lead to the products, and those were at most 0.5 eV lower.", "As a test of the program alone, VASP made r²SCAN+rVV10 single points on the same structures for 1099 steps of smaller fragments without spin. Its barriers differed from our DFT code's by a mean 0.004 eV (0.6% of their mean size), and by at most 0.03."], "outcome": "The top is a saddle that was converged on DFT's forces, with a negative curvature along its mode. DFT relaxations from its two sides gave the structures before and after it. Those could stop at 0.05 eV/Å, so either may be a shelf and no true minimum.", "top_above_the_reactants_eV": {"rev-vdW-DF2": 0.18, "r²SCAN+rVV10": 0.23, "optB88-vdW": 0.19, "RPBE": 0.18, "range": "0.05 eV, 26% of their mean size (0.05 eV without RPBE)"}, "top_above_the_free_molecule_eV": {"rev-vdW-DF2": -1.43, "r²SCAN+rVV10": -1.41, "optB88-vdW": -1.31, "RPBE": -0.45, "range": "0.98 eV, 85% of their mean size (0.12 eV without RPBE)", "signs": "agree"}, "reaction_energy_eV": {"rev-vdW-DF2": 0.02, "r²SCAN+rVV10": 0.06, "optB88-vdW": 0.01, "RPBE": 0.05, "range": "0.05 eV, of values near zero (0.05 eV without RPBE)", "signs": "too near zero to tell"}, "rates": {"about": "By transition-state theory, at kT/h over the highest in free energy of the top and the two sides, with no tunnelling, diffusion or count of equivalent paths. Where two fragments meet, a constant is per site, and is to be multiplied by both coverages. The adsorbate's atoms vibrate harmonically on a rigid slab, with imaginary modes and those under 50 cm⁻¹ raised to that, which understates the entropy of what is loosely bound.", "°C": [200, 300, 400], "forward": {"rev-vdW-DF2_zero_point_change_to_the_top_eV": -0.08, "rev-vdW-DF2_prefactor_over_the_top_at_300_°C_per_s": "1.2e+13", "log10_rate_constant_per_s": {"rev-vdW-DF2": [11.9, 12.2, 12.3], "r²SCAN+rVV10": [11.4, 11.8, 12.0], "optB88-vdW": [11.8, 12.1, 12.3], "RPBE": [11.9, 12.1, 12.3], "range": [0.5, 0.4, 0.3], "range_without_RPBE": [0.5, 0.4, 0.3]}}, "backward": {"rev-vdW-DF2_zero_point_change_to_the_top_eV": -0.04, "rev-vdW-DF2_prefactor_over_the_top_at_300_°C_per_s": "7.9e+12", "log10_rate_constant_per_s": {"rev-vdW-DF2": [11.5, 11.8, 12.0], "r²SCAN+rVV10": [11.4, 11.7, 11.9], "optB88-vdW": [11.3, 11.6, 11.8], "RPBE": [11.8, 12.0, 12.2], "range": [0.5, 0.4, 0.4], "range_without_RPBE": [0.2, 0.2, 0.2]}}, "from_the_gas": {"about": "Of an ideal gas that is trapped at every collision, and then either leaves or takes this step, on 15 sites a nm².", "collisions_per_site_and_s_at_10_Pa": [7700.0, 7000.0, 6400.0], "log10_chance_per_collision": {"rev-vdW-DF2": [0.0, 0.0, 0.0], "r²SCAN+rVV10": [0.0, 0.0, 0.0], "optB88-vdW": [0.0, 0.0, 0.0], "RPBE": [0.0, -0.1, -0.3], "range": [0.0, 0.1, 0.3], "range_without_RPBE": [0.0, 0.0, 0.0]}}}, "in_rev-vdW-DF2": {"apart": {"SiH3Br*": "Si to 1 Si and 2 Ti; H to 1 Ti (×2); Br to 1 Ti", "H*": "H to 1 Si and 2 Ti", "SiH2Br*": "Si to 1 Si and 2 Ti; H to 1 Ti; Br to 1 Ti"}, "along_the_path": {"before": {"eV_against_the_top_on_the_structures_mesh": -0.19, "parting_Si1–H2_Å": 1.64, "bonded": "Si to 1 Si and 2 Ti; H to 1 Ti (×2); Br to 1 Ti"}, "top": {"eV_against_the_top_on_the_structures_mesh": 0.0, "parting_Si1–H2_Å": 1.96, "bonded": "Si to 1 Si and 2 Ti; H to 1 Ti (×2); Br to 1 Ti"}, "after": {"eV_against_the_top_on_the_structures_mesh": -0.16, "parting_Si1–H2_Å": 2.68, "bonded": "Si to 1 Si and 2 Ti; H to 1 Si and 2 Ti; H to 1 Ti; Br to 1 Ti"}}, "at_the_top": {"bonds_to_the_slab_Å": {"Si1–Ti(s)": [2.47, 2.75], "Si1–Si(s)": [2.74], "H2–Ti(s)": [1.81], "H4–Ti(s)": [1.96], "Br5–Ti(s)": [2.71]}, "own_bonds_Å": {"Si1–H3": 1.49, "Si1–H4": 1.62, "Si1–Br5": 2.52}, "bader_charge_e": -0.89, "bader_charges_e": {"Si1": 1.37, "H2": -0.41, "H3": -0.62, "H4": -0.63, "Br5": -0.6}, "work_function_eV": {"clean": 4.59, "with_it": 4.77}, "d_band_centre_of_the_bonded_atoms_when_clean_eV": 1.03, "largest_move_of_a_slab_atom_Å": 0.22, "wavenumbers_cm-1": "578i 55 74 105 186 206 298 514 604 662 703 1166 1440 1490 2129", "structure_Å": "Si1 0.00 0.00 1.44; H2 1.32 1.27 0.75; H3 0.73 0.01 2.74; H4 -0.64 -1.49 1.53; Br5 -2.06 1.18 2.28; Ti(s) 0.45 0.92 -0.81; Ti(s) -0.21 -2.13 -0.27; Si(s) 2.05 -1.06 -0.04; Ti(s) -2.46 2.19 -0.20"}}, "doubts": ["Some of these results are doubtful; see the notes after them."], "notes_on_the_results": {"doubts": ["On PET-MAD the molecule broke as it landed in 6 of 40 tries, so it probably also has a faster way to split than this one."]}, "run_times": ["a search for a fragment's poses with the learned potential PET-MAD (69 atoms): 254 s on 16 vCPUs (Intel Xeon).", "a search for a step's saddles with the learned potential PET-MAD (69 atoms): 246 s on 16 vCPUs (AMD EPYC).", "rev-vdW-DF2 search for a saddle and its ends in our DFT code, with the learned potential PET-MAD choosing the steps (69 atoms): 802 s on 16 vCPUs (Intel Xeon).", "rev-vdW-DF2 relaxation of a slab in our DFT code (64 atoms): 52 s on 16 vCPUs (Intel Xeon).", "rev-vdW-DF2 single point on a slab in our DFT code, with a search for lower electronic states, 3 runs (64 to 69 atoms): 60 to 227 s each on 16 vCPUs (AMD EPYC, Intel Xeon).", "r²SCAN+rVV10 single point on a slab in our DFT code, with a search for lower electronic states, 2 runs (64 to 69 atoms): 99 to 346 s each on 16 vCPUs (AMD EPYC, Intel Xeon).", "optB88-vdW single point on a slab in our DFT code, with a search for lower electronic states, 2 runs (64 to 69 atoms): 24 to 72 s each on 16 vCPUs (AMD EPYC, Intel Xeon).", "RPBE single point on a slab in our DFT code, with a search for lower electronic states, 2 runs (64 to 69 atoms): 18 to 32 s each on 16 vCPUs (AMD EPYC, Intel Xeon).", "searches for saddles and their ends with a learned potential, and not DFT (69 atoms): 17 s on one shared H100.", "rev-vdW-DF2 force constants of an adsorbate by finite differences in our DFT code (69 atoms): 344 s on 16 vCPUs (Intel Xeon)."]}